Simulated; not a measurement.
{"formula": "FeNi12Sn3", "space_group": "P4/mmm", "property": "plasma frequency and Fermi velocity", "method": {"name": "r²SCAN", "program": "The DFT code and BoltzTraP2 26.3.1", "known_error": "In our tests on 28 metals, its plasma frequencies missed the measured ones by 13% in the median and were mostly too high, most of all in the magnets Fe and FeSn, at 1.7 and 2.6 times the measured."}, "notes": ["BoltzTraP2 interpolated the bands from 275 irreducible k-points. The sums over the Fermi surface are at 300 K, without spin–orbit coupling. The plasma frequency is Drude's, unscreened. All electrons are taken to have one mean free path λ, which isn't calculated. Correlations that make electrons heavier are left out.", "These are the figures of the magnetic order that is given, and can change much with that order.", "The remaining notes are on the crystal's structure and ground state.", "r²SCAN puts the magnetic metals Cr, Fe and Co too low in energy beside many of their compounds, so one that has been made can seem unstable, most of all where that element is among its competing phases.", "r²SCAN can give a metal moments that are too large, or that the real one lacks, and can choose the wrong order."], "caution": "The crystal's structure or ground state is in some doubt; see the notes after the results.", "values": {"plasma_frequency_eV": 2.37, "rms_fermi_velocity_1e5_m_per_s": 2.43, "resistivity_times_mean_free_path_1e-16_ohm_m2": 27.0, "lowest_plasma_frequency_eV": 1.82, "highest_plasma_frequency_eV": 2.61, "resistivity_times_mean_free_path_along_best_axis_1e-16_ohm_m2": 22.5, "resistivity_times_mean_free_path_along_worst_axis_1e-16_ohm_m2": 45.2, "spin_polarisation_of_current_percent": 63}, "structure": {"cell": {"a": 3.659, "c": 14.51}, "sites": [["Fe", "1a", 0, 0, 0], ["Ni", "1c", 0.5, 0.5, 0], ["Ni", "1d", 0.5, 0.5, 0.5], ["Ni", "2h", 0.5, 0.5, 0.2442], ["Ni", "4i", 0, 0.5, 0.1133], ["Ni", "4i", 0, 0.5, 0.3717], ["Sn", "1b", 0, 0, 0.5], ["Sn", "2g", 0, 0, 0.2435]], "relaxed_in": "r²SCAN", "starting_structure": "a calculated one from the Alexandria database"}, "ground_state": {"method": "r²SCAN", "program": "dft", "energy_above_hull_meV_per_atom": 17, "magnetic_order": "ferromagnetic", "kind_of_order_is_decided_in_this_method": false}, "notes_on_the_results": {"notes": ["The plasma frequency is 2.61 eV in the ab plane and 1.82 along c, with a root mean square of 2.37.", "The resistivity times λ is 22.5 × 10⁻¹⁶ Ω m² in the ab plane and 45.2 along c, with a harmonic mean of 27.0.", "The mean plasma frequency is 2.15 eV for the majority spin and 1.01 eV for the minority spin, which add in squares. In these sums the two spins have 0.15 and 0.29 states per eV and atom, with root-mean-square velocities of 3.76 and 1.28 × 10⁵ m/s. With one relaxation time, the current's spin polarisation is 63%, in favour of the majority spin.", "The remaining notes are on the crystal's structure and ground state.", "The magnetic order is undecided, since the lowest states are too close to rank with confidence."]}, "run_times": {"this_property": ["r²SCAN single point with band energies, 7 runs (16 atoms, 1,296 k-points, spin-polarised): from 69 s (bands at 112 k-points) to 2.2 min (bands at 160 k-points) on 16 vCPUs (Intel Xeon), summing to 11 min.", "BoltzTraP2, band interpolation and Boltzmann transport, 3 runs (16 atoms, 28 bands): from 4 s (56 irreducible k-points) to 5 s (275 irreducible k-points) on 4 vCPUs (AMD EPYC), summing to 13 s.", "Together these used 2.9 vCPU-hours."]}}